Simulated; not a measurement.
{"formula": "Ca2Zn10Al", "space_group": "Pnnm", "property": "Bader charges", "method": {"name": "r²SCAN, with Bader's analysis of the density", "program": "our DFT code", "known_error": "In our tests on over 100 crystals, our DFT code's and VASP's mean charges of an element differed by 0.01 e in the median, and by about 0.3 e at most, in perchlorates, where our DFT code's match a calculation with all the electrons."}, "notes": ["Sites are numbered by element in the order of the structure's list, and are given only where an element's atoms differ by 0.05 e or more.", "A Bader charge is not an oxidation state: in a salt it's usually smaller, and in an alloy it also counts how the atoms share the space.", "Our own script averages the atoms' charges, and gives any maximum of the density on a bond between two like atoms of a non-metal or metalloid to those atoms.", "Electrons between the atoms, as in an electride, count as an atom's unless the density has a maximum there."], "structure": {"cell": {"a": 7.128, "b": 12.164, "c": 5.315}, "sites": [["Ca", "4g", 0.2386, 0.3998, 0], ["Zn", "4g", 0.113, 0.7886, 0], ["Zn", "4g", 0.3386, 1.0008, 0], ["Zn", "4g", 0.4969, 0.1932, 0], ["Zn", "8h", 0.1812, 0.1526, 0.26], ["Al", "2a", 0, 0, 0]], "relaxed_in": "r²SCAN", "starting_structure": "a calculated one from the Alexandria database"}, "values": {"mean_charges_e": {"Ca": 1.38, "Zn": -0.38, "Al": 1.06}, "charges_of_unlike_sites_e": {"Zn1": -0.31, "Zn2": -0.76, "Zn3": -0.16, "Zn4": -0.34}, "mean_basin_volumes_Å3": {"Ca": 14.9, "Zn": 18.8, "Al": 12.5}}, "ground_state": {"method": "r²SCAN", "program": "our DFT code", "energy_above_hull_meV_per_atom": 60, "magnetic_order": "none"}, "run_times": {"this_property": ["Our DFT code, r²SCAN single point with Bader charges (26 atoms, 210 k-points): 39 s on 16 vCPUs (Intel Xeon)."]}}